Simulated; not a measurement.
{"formula": "Hg0.75Mn0.25Se", "space_group": "F-43m", "property": "random alloy", "of": {"alloy": "Hg1-xMnxSe", "x": 0.25}, "method": {"name": "r²SCAN+rVV10 on a special quasirandom cell of 64 atoms, at 0 K and without the entropy of mixing", "program": "The DFT code, and icet 4.0 for the arrangement", "known_error": "We have no test on such alloys, and in our tests on eight alloys of two metals, the mixing energy missed the measured or fitted one by 17 meV per atom on average, and by 48 in Cu–Au."}, "notes": ["The cell's spins were started in the antiferromagnetic order that was found for MnSe. No other start was tried, so a lower state may exist, and a real alloy's spins may be disordered. The mixing energy is taken from each end member's own lowest state, which for HgSe has no moments.", "In our tests on metals, r²SCAN made strong magnets' moments 14% too large on average, and gave moments to many that have no magnetic order, which can also shift a mixing energy.", "Without a U, r²SCAN's gap in a compound with moments on an open d shell can be several times too narrow, or missing.", "The distances are means over each shared site's 4 nearest atoms."], "values": {"mixing_energy_meV_per_atom": 8.1, "interaction_parameter_eV_per_shared_site": 0.086, "formation_energy_eV_per_atom": -0.391, "net_spin_moment_μB_per_atom": 0.0, "mean_sizes_of_spin_moments_in_atomic_spheres_μB": {"Mn": 4.25}, "density_g_per_cm3": 7.25, "volume_Å3_per_atom": 27.83, "volume_above_vegards_law_percent": 0.0, "mean_nearest_neighbour_distances_Å": {"Hg–Se": 2.66, "Mn–Se": 2.53}}, "structure": {"cell": {"a": 6.061}, "sites": [[{"Hg": 0.75, "Mn": 0.25}, "4a", 0, 0, 0], ["Se", "4c", 0.25, 0.25, 0.25]], "relaxed_in": "r²SCAN+rVV10", "starting_structure": "one between the relaxed HgSe and MnSe, both begun in the structure of HgSe, which is a measured one from the Crystallography Open Database"}, "ground_state": {"method": "r²SCAN+rVV10", "program": "dft", "energy_above_hull_meV_per_atom": 32}, "notes_on_the_results": {"notes": ["The cell has no gap in r²SCAN+rVV10, so HSE06 wasn't run.", "Among measured and predicted phases the hull is of HgSe (P3_221) and MnSe (P6_3/mmc), and lies 24 meV per atom below the end members in this structure, from which the mixing energy is taken.", "The mixing energy takes the end members on the cell's own k-points, and would be 8.1 meV per atom with them on their usual meshes. In our tests on small cells of metals, the k-points left errors of up to 4 meV per atom in the mixing energy.", "The structure is the supercell's average, in HgSe's symmetry, and the atoms lie up to 0.17 Å from its sites. A learned potential took the relaxation's first steps, and DFT finished it.", "The formation energy is relative to solid Hg, antiferromagnetic δ-Mn (lower in r²SCAN+rVV10 than its usual form) and trigonal Se.", "The HgSe on the hull lies 24 meV per atom below its usual form, which is in space group F-43m (COD 9000047).", "Another structure of this formula, one from Alexandria in space group Pmn2_1, lies 2 meV per atom above the crystal, which counts as a tie, and has nearly the same volume."]}, "run_times": {"this_property": ["The learned potential PET-MAD, first guess at the structure, which DFT may not use (2 atoms): 10 s on 4 vCPUs (Intel Xeon).", "r²SCAN+rVV10 single point, 4 runs (2 atoms): from 5 s (6×6×6 k-mesh, spin-polarised) to 7 s (1,024 k-points, spin-polarised, light settings) on 4 vCPUs (AMD EPYC), summing to 22 s.", "r²SCAN+rVV10 relaxation, 2 runs (2 atoms): 11 s (12×12×12 k-mesh, 5 steps) and 12 s (15×15×15 k-mesh, 3 steps) on 4 vCPUs (AMD EPYC).", "r²SCAN+rVV10 single point with band energies, 3 runs (2 atoms, 9×9×9 k-mesh): from 5 s (bands at 2 k-points) to 9 s (bands at 413 k-points) on 4 vCPUs (AMD EPYC), summing to 21 s.", "r²SCAN+rVV10 single point with density of states (2 atoms, 13×13×13 k-mesh): 7 s on 4 vCPUs (AMD EPYC).", "r²SCAN+rVV10+SOC single point with density of states (2 atoms, 13×13×13 k-mesh): 27 s on 4 vCPUs (AMD EPYC).", "r²SCAN+rVV10+SOC single point with band energies (2 atoms, 13×13×13 k-mesh, bands at 7 k-points): 14 s on 4 vCPUs (AMD EPYC).", "The learned potential PET-OMat, first guess at the structure, which DFT may not use (2 atoms): 12 s on 4 vCPUs (AMD EPYC).", "r²SCAN+rVV10 single point, 18 runs: from 5 s (2 atoms, 6×6×6 k-mesh, spin-polarised) to 15 s (8 atoms, 256 k-points, spin-polarised) on 4 vCPUs (AMD EPYC), summing to 2.5 min.", "r²SCAN+rVV10 single point, 2 runs (spin-polarised): 34 s (8 atoms, 384 k-points) and 8.3 min (64 atoms, 48 k-points) on 16 vCPUs (AMD EPYC).", "r²SCAN+rVV10 relaxation, 4 runs (spin-polarised): from 7 s (2 atoms, 6×6×6 k-mesh, 2 steps) to 10 s (4 atoms, 96 k-points, 5 steps) on 4 vCPUs (AMD EPYC), summing to 34 s.", "r²SCAN+rVV10 relaxation, 2 runs (spin-polarised, 4 steps): 6 s (8 atoms, 75 k-points) and 9.1 min (64 atoms, 3×3×3 k-mesh) on 16 vCPUs (AMD EPYC).", "r²SCAN+rVV10 single point with band energies, 6 runs (spin-polarised): from 9 s (8 atoms, 256 k-points, bands at 20 k-points) to 20 min (64 atoms, 48 k-points, bands at 68 k-points) on 16 vCPUs (AMD EPYC), summing to 43 min.", "The learned potential PET-OMat, relaxations of the shaken end members, with the choice of their supercell (64 atoms): 29 s on 4 vCPUs (Intel Xeon).", "icet and the learned potential PET-OMat, search for a special quasirandom structure, and its relaxation to start DFT from (64 atoms): 29 s on 4 vCPUs (Intel Xeon).", "Together these used 17 vCPU-hours.", "Of these, the runs added for a random alloy's supercell (methods run: a learned potential, r²SCAN+rVV10) used 17 vCPU-hours.", "A calculation may also rest on runs that weren't added for it.", "Its runs, timed or not, include those on its pure end members."]}}